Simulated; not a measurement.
{"formula": "Cs(NH3)NH2", "space_group": "Pnma", "property": "point defect", "of": {"defect": "Ba on Cs's site"}, "method": {"name": "r²SCAN supercell at one k-point, searched from several starting structures in PBEsol, relaxed in VASP, given its energies by single points in our DFT code, corrected for its size, and set against HSE06's band edges", "program": "VASP 6.6.1 for the supercells' structures, with our DFT code for their energies, our DFT code for the band edges and the permittivity, and pydefect 0.10.1 for the correction", "known_error": "Twenty donors' levels were 0.15 eV from measured ones on average, but the seven deeper than 0.1 eV were 0.4 off and the worst 1.4; formation energies were 0.5 eV off for Schottky and Frenkel pairs, nearly all in halides, and a like calculation of neutral oxygen vacancies was 0.8 eV off. All those tests but the oxygen vacancies' had VASP's energies for the supercells, and not our DFT code's. The cells weren't relaxed again in our DFT code, which would usually change the energies only slightly."}, "notes": ["Charges from +1 to −1 were calculated, in a supercell of 128 atoms whose images lie 12.2 Å apart. There, at one mean-value k-point, away from Γ, VASP relaxed ten defect structures with PBEsol, and then, with r²SCAN, the best at each charge that the defect held. A relaxation stops, often at its first step in the second functional, once it is predicted to gain under 4 meV more in the first or 8 meV in the second, and that gain is counted. One that runs out of steps may have up to 50 meV left. The size correction (after Kumagai and Oba) uses a static permittivity of 5.5 to 9.7 by axis.", "The remaining notes are on the crystal's structure and ground state.", "The gap in r²SCAN is typically 20 to 30% too narrow, by our tests."], "caution": "Some of these results are doubtful; see the notes after them.", "structure": {"cell": {"a": 7.167, "b": 5.336, "c": 9.915}, "sites": [["Cs", "4c", 0.2205, 0.25, 0.071], ["N", "4c", 0.1426, 0.25, 0.376], ["N", "4c", 0.4945, 0.25, 0.7398], ["H", "4c", 0.1252, 0.25, 0.4784], ["H", "4c", 0.1362, 0.25, 0.756], ["H", "4c", 0.2849, 0.25, 0.3667], ["H", "8d", 0.0488, 0.5933, 0.2928]], "relaxed_in": "r²SCAN", "starting_structure": "a calculated one from the Materials Project"}, "values": {"host_band_gap_eV": 3.93, "stable_charges": [1, 0], "further_charges_may_be_stable": true, "transition_levels": [{"charges": "+1/0", "above_valence_band_eV": 3.81, "below_conduction_band_eV": 0.12, "kind": "shallow donor"}], "formation_energy_with_fermi_level_at_valence_band_top_eV": {"+1": -2.1, "0": 1.71}, "formation_energy_with_fermi_level_in_mid_gap_eV": -0.13, "growth_for_these_energies": {"chemical_potentials_from_elements_at_0_K_eV": {"Ba": -1.81, "Cs": -0.42}, "in_equilibrium_with": ["solid Cs₃(NH₃)₂(NH₂)₃ (structure by analogy)", "solid Ba(NH₂)₂ from our own calculations", "solid Cs₃(NH₃)₄H₃ (structure by analogy)"]}}, "ground_state": {"method": "r²SCAN", "program": "our DFT code", "energy_above_hull_meV_per_atom": 0, "magnetic_order": "none"}, "notes_on_the_results": {"notes": ["Aligned by the mean electrostatic potential, HSE06's valence-band top lies 0.62 eV below r²SCAN's, and its conduction-band bottom 0.17 eV above r²SCAN's, whose gap is 3.14 eV with the supercell's settings. Unless it is said below, a deep level stays put while those edges move, so its depth changes by that edge's shift.", "The formation energies and levels are from single points in our DFT code with r²SCAN, at the same k-point, on the structures that VASP relaxed: the perfect cell's and the defect's at a charge of +1. The elements' energies are our DFT code's too, as the chemical potentials are. The structures, the spins, the orbitals that decide which states count and the band masses are VASP's. So are r²SCAN's own gap and band edges above.", "The level (+1/0) is shallow: no deeper state of its electron was found by a search that began in PBEsol, and a hydrogen-like model with a calculated band mass of 0.42 free-electron masses binds it by roughly 0.12 eV.", "At a charge of +1, it has 5 N at 2.70 to 3.13 Å and 14 H at 2.87 to 3.59 Å, where Cs had 16 H at 2.94 to 3.40 Å and 7 N at 3.07 to 3.51 Å (of which 2 N are now 3.76 to 3.81 Å away and 2 H are now 3.44 to 3.61 Å away), and lies 0.4 Å off the site.", "By these energies the crystal can't form from H₂ and N₂ at 1000 K and 1 bar (−0.71 eV for H and −1.03 eV for N), so the growth that needs the least of those gases is taken, whether or not it is the best.", "At a charge of −1 the extra electrons spread widely from each of the search's usual starting structures that settled in PBEsol, whose conduction band lies too low. So four distorted starting structures were relaxed again at a k-point where that band lies 0.71 eV higher. The lowest structure that kept those electrons localised gave no such state back at the usual k-point, with its atoms held. A DX centre isn't ruled out.", "With the Fermi level less than 2.10 eV above the valence-band top its energy is below zero, so it would form until it had pushed the Fermi level back.", "Only the nearest neighbours are listed, so longer bonds may be left out. HSE06 often makes so wide a gap too narrow, by a few tenths of an eV or, in the widest, by over 2 eV, so levels may lie further from one edge or both than is given, and one just inside the true gap may be missed. The edges' error also passes into the formation energies of charged states, and of those with a shallow or localised carrier.", "The remaining notes are on the crystal's structure and ground state.", "Learned potentials relaxed some other structures of this formula and put them higher, and DFT didn't calculate them, so one may still be lower."]}, "run_times": {"this_property": ["Our DFT code, r²SCAN single point (32 atoms, 36 k-points): 10 s on 4 vCPUs (Intel Xeon).", "Our DFT code, HSE06 single point with band energies (32 atoms, 18 k-points, bands at 2 k-points): 38 s on 16 vCPUs (AMD EPYC).", "Our DFT code, r²SCAN single point with band energies (32 atoms, 64 k-points, bands at 4 k-points): 4 s on 16 vCPUs (AMD EPYC).", "Our DFT code, r²SCAN DFPT Γ-point phonons, permittivity and Born charges with their ground state (32 atoms, 36 k-points, further k-points of its own for the field's response): 45 s on 16 vCPUs (AMD EPYC).", "pydefect, finite-size charge corrections, 10 runs: 2 to 3 s each on 4 vCPUs, summing to 23 s.", "Our DFT code, r²SCAN single point, 2 runs (128 atoms, 1 k-point): 31 s (charged cell) and 32 s on 4 vCPUs (Intel Xeon).", "Its runs, timed or not, include those on the perfect crystal, and any on an element, but not those behind its hull of competing phases."]}}